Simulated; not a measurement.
{"formula": "Am2PoO2", "space_group": "I4/mmm", "property": "magnetic ordering temperature, exchange couplings and magnons", "method": {"name": "r²SCAN linear response, with a classical Monte Carlo", "program": "The DFT code and UppASD 6.0.2", "known_error": "Our tests had too few crystals with such spins to give its error, but a weak ferromagnet's temperature can be over ten times too high."}, "notes": ["These values belong to the calculated collinear order, which may well not be the real one, and another order would have others.", "The spins are turned slightly, with all the electrons free to relax, and the energy is mapped on E = −Σ J e·e over pairs of unit vectors, so a positive J favours parallel spins.", "The response is on a k-mesh of 864 points, with 62 empty bands and a smearing of 0.1 eV.", "The Curie–Weiss temperature is much rougher than an ordering temperature, and can have the wrong sign where couplings compete.", "The remaining notes are on the crystal's structure and ground state.", "Nearly all the compounds of Am and Po from which the hull is built are copies of like elements' compounds, so a missing competing phase is likelier than usual.", "A partly filled 5f shell has several states in r²SCAN, and a calculation can end in one that is up to 0.1 eV per atom above the lowest, with another gap and another ranking of the magnetic orders. In our tests, r²SCAN's volumes for metals with moments on americium ran from 4 to 15% too large. In our tests against measurement, r²SCAN bound trivalent americium too weakly, by about 0.8 eV for each Am atom, and tetravalent by 0.4. So it can make americium divalent where it really isn't.", "The ground state's moments on americium are the spins alone, without the orbital moments that spin–orbit coupling brings. In trivalent americium, the usual kind, the orbital moment cancels the spin, so americium may really have no moment.", "DFT can miss strong correlation in the 5f bands of americium, so the real states at the Fermi level may be quite different.", "Without a U, r²SCAN can turn an insulating oxide or halide with moments into a metal.", "r²SCAN can give a metal moments that are too large, or that the real one lacks, and can choose the wrong order."], "caution": "Some of these results are doubtful; see the notes after them.", "structure": {"cell": {"a": 4.01, "c": 13.328}, "sites": [["Am", "4e", 0, 0, 0.3381], ["Po", "2a", 0, 0, 0], ["O", "4d", 0, 0.5, 0.25]], "relaxed_in": "r²SCAN", "starting_structure": "a guess, made by putting other elements into another crystal's structure, with its cell estimated from like compounds, by learned potentials and a fit to DFT's volumes"}, "values": {"curie_temperature_K": null}, "ground_state": {"method": "r²SCAN", "program": "dft", "energy_above_hull_meV_per_atom": 0, "magnetic_order": "ferromagnetic"}, "notes_on_the_results": {"notes": ["Because of the f moments of Am, none of the figures below is given as a value.", "An oxide or a halide without a gap is often a false metal, whose couplings can be far from the real crystal's.", "In this calculation it is a metal. Its spins are Am 6.00 μB, with what they induce around them. The moment on Po (0.27 μB) counts as induced, and not as a spin. Spin–orbit coupling is left out, and the functional describes the f moments of Am badly, so what follows may be far from the truth.", "The chief couplings in meV, each with the first atom's number of such neighbours: Am–Am +7.5 (4 at 3.68 Å), +10.1 (4 at 4.01 Å), +5.8 (1 at 4.32 Å), +1.3 (4 at 5.67 Å), +2.0 (4 at 5.89 Å), +1.9 (4 at 7.13 Å).", "All of one atom's couplings add up to: Am +110 meV. The model fades them out between 7 and 14 Å, and each sum is of the faded ones, though the chief couplings are given whole.", "In the model this order is stable against every small turn, so no spiral, canting or other order lies lower.", "In a classical Monte Carlo (UppASD) it orders at 363 K, against 427 K in mean field. The Curie–Weiss temperature is +427 K.", "Magnons, by UppASD's linear spin-wave theory without anisotropy: their band is 50 meV wide, and the stiffness D of ħω = Dq² is 166 meV Å², the geometric mean of three principal values that run from 130 to 190. That is an exchange stiffness A of 7.5 pJ/m. The higher magnons would be broadened by the electrons' spin flips.", "The remaining notes are on the crystal's structure and ground state.", "Spin–orbit coupling takes the ground state's density of states at the Fermi level from 0.61 to 1.01 per eV per atom. So large a change may come from a sharp peak, and is then unreliable."]}, "run_times": {"this_property": ["r²SCAN single point (5 atoms, 147 k-points, spin-polarised, light settings): 10 s on 4 vCPUs (Intel Xeon).", "r²SCAN single point with exchange couplings (5 atoms, 864 k-points, spin-polarised): 8.5 min on 16 vCPUs (Intel Xeon).", "UppASD, classical Heisenberg Monte Carlo temperature scan with the model's ground state and spin waves (2 spins and 216 couplings per cell, supercells of some thousands of spins): 27 s on 16 vCPUs (AMD EPYC).", "Together these used 2.4 vCPU-hours."]}}